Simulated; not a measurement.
{"formula": "LuGaO3", "space_group": "P6_3/mmc", "property": "effective masses", "method": {"name": "r²SCAN without spin–orbit coupling or phonons, as the bare bands' conductivity masses, averaged over each edge's carriers at 300 K", "program": "The DFT code and BoltzTraP2 26.3.1", "known_error": "In our tests against HSE06 with spin–orbit coupling, r²SCAN's mean masses were 8% off for the electrons of 12 semiconductors and 13% off for the holes of nine, which were mostly too light."}, "notes": ["A carrier's mass is the harmonic mean over directions.", "The distance to the next band is the least at one k-point, among the states within 0.1 eV of the edge.", "r²SCAN puts lutetium's filled 4f level too high, so it may form the valence top here or mix into it, where a real crystal's doesn't.", "The remaining notes are on the crystal's structure and ground state.", "Another structure of this formula, one from the Materials Project in space group P6_3cm, lies 23 meV per atom below the crystal.", "The gap in r²SCAN is typically 20 to 30% too narrow, by our tests."], "values": {"electron_mass_mₑ": 0.35, "electron_masses_by_direction_mₑ": {"in the ab plane": 0.34, "along c": 0.37}, "electron_density_of_states_mass_mₑ": 0.34, "effective_density_of_conduction_states_at_300_K_per_cm3": 5e+18, "conduction_bottom_at": "Γ", "distance_to_the_next_conduction_band_eV": 1.11, "hole_mass_mₑ": 1.4, "hole_masses_by_direction_mₑ": {"in the ab plane": 1.6, "along c": 1.1}, "hole_density_of_states_mass_mₑ": 2.1, "effective_density_of_valence_states_at_300_K_per_cm3": 7.5e+19, "valence_top_at": "K", "distance_to_the_next_valence_band_eV": 0.42}, "structure": {"cell": {"a": 3.432, "c": 11.675}, "sites": [["Lu", "2a", 0, 0, 0], ["Ga", "2c", "1/3", "2/3", 0.25], ["O", "2b", 0, 0, 0.25], ["O", "4f", "1/3", "2/3", 0.087]], "relaxed_in": "r²SCAN", "starting_structure": "a calculated one from the Alexandria database"}, "ground_state": {"method": "r²SCAN", "program": "dft", "energy_above_hull_meV_per_atom": 36, "magnetic_order": "none"}, "run_times": {"this_property": ["r²SCAN single point with band energies, 4 runs (10 atoms, 98 k-points): from 4 s (bands at 31 k-points) to 10 s (bands at 125 k-points) on 4 vCPUs (AMD EPYC), summing to 31 s.", "r²SCAN single point with band energies, 2 runs (10 atoms, 98 k-points, bands at 320 k-points): 7 to 8 s each on 16 vCPUs (AMD EPYC).", "BoltzTraP2, band interpolation and Boltzmann transport (10 atoms, 6 bands, 261 irreducible k-points): 35 s on 4 vCPUs (AMD EPYC).", "Together these used 8.4 vCPU-minutes."]}}